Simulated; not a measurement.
{"formula": "VTeO4", "space_group": "P2_1/c", "property": "electronic permittivity and Born charges", "method": {"name": "HSE06 perturbation theory, with the ions held, on the structure from r²SCAN+U+rVV10 (U = 1 eV on V), in its magnetic order", "program": "dft", "known_error": "In our tests of HSE06 on 15 magnetic insulators, beside four in which it gave no value or didn't finish, the electronic permittivity was typically 6% from the measured one, and no crystal's mean error was much over 10%, except in two compounds of Eu, whose values were 20 and 51% too high, but no tested crystal was made of layers or chains."}, "notes": ["The indices and the reflectance, at normal incidence, hold well below the gap and above the vibrations, and the polarisability is by Clausius and Mossotti's relation. A single permittivity is a mean over directions, and the single index and the reflectance follow from the mean electronic permittivity. The principal indices are listed lowest first, and the birefringence is their spread.", "Tensors have x along a and y in the plane of a and b, and a Born tensor is that of the atom at its site's listed position, with a row for each direction of the field. An element's sites are numbered in the structure's order.", "The structure's stability wasn't tested in HSE06.", "The values leave out spin–orbit coupling.", "The remaining notes are on the crystal's structure and ground state.", "A real form can lie above another if it is made at high pressure or temperature. DFT can also misrank two forms, as r²SCAN puts rutile above anatase, and hcp Co above bcc.", "r²SCAN+U+rVV10 can choose the wrong magnetic order, or give one to a crystal that really has none.", "A U can give moments to a compound with one d electron that really has none, as it does the metal SrVO₃, and VO₂, whose ions really pair."], "caution": "The crystal's structure or ground state is in some doubt; see the notes after the results.", "values": {"electronic_permittivity": 4.47, "refractive_index": 2.12, "principal_refractive_indices": [2.043, 2.129, 2.171], "birefringence": 0.127, "reflectance_below_the_gap": 0.128, "electronic_polarisability_Å3_per_formula_unit": 9.94, "electronic_permittivity_tensor": [[4.23, 0, -0.17], [0, 4.53, 0], [-0.17, 0, 4.65]], "born_charges_e": [{"site": "V", "mean": 4.05, "tensor": [[4.43, -0.14, -0.24], [0.01, 3.35, -0.69], [-0.21, 0.05, 4.38]]}, {"site": "Te", "mean": 4.38, "tensor": [[3.57, 0.08, -0.18], [1.11, 5.32, -0.08], [-0.29, 0.31, 4.25]]}, {"site": "O1", "mean": -1.95, "tensor": [[-3.59, -0.04, 0.27], [0, -0.91, -0.12], [0.27, -0.05, -1.36]]}, {"site": "O2", "mean": -1.94, "tensor": [[-1.68, 0.02, 0.71], [0.29, -1.2, -0.56], [1.32, -0.45, -2.93]]}, {"site": "O3", "mean": -2.31, "tensor": [[-1.5, 0.51, -0.21], [1.05, -3.0, -0.23], [-0.35, -0.46, -2.42]]}, {"site": "O4", "mean": -2.24, "tensor": [[-1.23, 0.51, -0.36], [0.37, -3.56, 0.08], [-0.75, 0.17, -1.92]]}]}, "structure": {"cell": {"a": 4.27, "b": 13.406, "c": 5.423, "beta": 91.14}, "sites": [["V", "4e", 0.1684, 0.1597, 0.1642], ["Te", "4e", 0.4538, 0.6096, 0.8558], ["O", "4e", 0.2118, 0.6638, 0.3266], ["O", "4e", 0.2465, 0.0797, 0.8762], ["O", "4e", 0.2939, 0.2223, 0.4835], ["O", "4e", 0.3169, 0.0466, 0.3704]], "relaxed_in": "r²SCAN+U+rVV10 (U = 1 eV on V)", "starting_structure": "a measured one from the Crystallography Open Database"}, "ground_state": {"method": "r²SCAN+U+rVV10", "program": "dft", "energy_above_hull_meV_per_atom": 15, "magnetic_order": "ferromagnetic", "kind_of_order_is_decided_in_this_method": false}, "notes_on_the_results": {"notes": ["Light that passes straight through the layers has indices of 2.129 and 2.157, which differ by 0.028.", "The remaining notes are on the crystal's structure and ground state.", "The crystal lies 15 meV per atom above another structure of this formula, one from the Materials Project in space group P2_1/c too but with its atoms arranged differently.", "The magnetic order is undecided, since the lowest states are too close to rank with confidence.", "The gap depends on the order: in r²SCAN+U+rVV10 and on the same k-points, another state, with opposed spins and no net moment, has a gap that is 0.13 eV wider."]}, "run_times": {"this_property": ["HSE06 single point (24 atoms, 16 k-points, spin-polarised): 4.8 min on 16 vCPUs (Intel Xeon).", "HSE06 DFPT permittivity and Born charges with their ground state (24 atoms, 16 k-points, further k-points of its own for the field's response, spin-polarised): 9.1 min on 32 vCPUs (Intel Xeon).", "Together these used 6.1 vCPU-hours."]}}